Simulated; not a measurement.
{"formula": "Mn4Nb2O9", "space_group": "P-3c1", "property": "relaxed structure and formation energy", "method": {"name": "r²SCAN+U (U = 1.7 eV on Mn)", "program": "dft", "known_error": "On oxides and halides with a U in our tests, it missed measured formation enthalpies by 0.03 eV per atom and volumes by 1% on average. Its competing phases and elements may have used any of our builds. Put on one zero, their energies agreed within 0.13 meV per atom in nine of ten, but about one magnetic run in fifty ended in another state."}, "notes": ["A learned potential took the relaxation's first steps, and DFT finished it. No distortion of lower symmetry was looked for, except any that an order of spins or orbitals brings, so the crystal may be unstable against one.", "The hull is built from a list of measured and predicted phases of these elements, in the same method. Most of those were relaxed by a learned potential and then loosely by DFT, which in a few left the potential's cell as it was.", "The energies of the metals with a U, and of O₂, F₂ and Cl₂, each have a shift that is fitted to measured formation enthalpies.", "A label such as Mn1 counts that element's sites, in the structure's order.", "The formation energy is relative to Mn's fitted energy, bcc Nb and O₂'s fitted energy.", "Our list of phases has no other structure of this formula, so none was compared.", "In our tests on oxides of divalent Mn or Ni, the gap in r²SCAN with a U was mostly too narrow, by up to 1.8 eV.", "r²SCAN+U can choose the wrong magnetic order, or give one to a crystal that really has none."], "structure": {"cell": {"a": 5.321, "c": 14.316}, "sites": [["Mn", "4d", "1/3", "2/3", 0.0182], ["Mn", "4d", "1/3", "2/3", 0.3022], ["Nb", "4c", 0, 0, 0.1423], ["O", "6f", 0.2782, 0, 0.25], ["O", "12g", 0.0271, 0.336, 0.9142]], "relaxed_in": "r²SCAN+U (U = 1.7 eV on Mn)", "before_relaxation": {"source": "a measured one from the Crystallography Open Database", "space_group": "P-3c1", "cell": {"a": 5.329, "c": 14.315}, "sites": [["Mn", "4d", "1/3", "2/3", 0.019], ["Mn", "4d", "1/3", "2/3", 0.3034], ["Nb", "4c", 0, 0, 0.1426], ["O", "6f", 0.276, 0, 0.25], ["O", "12g", 0.028, 0.336, 0.914]]}}, "values": {"formation_energy_eV_per_atom": -2.533, "energy_above_hull_meV_per_atom": 0, "band_gap_eV": 2.57, "gap_is_direct": true, "least_direct_gap_eV": 2.57, "density_g_per_cm3": 5.2, "volume_Å3_per_atom": 11.7, "magnetic_order": "antiferromagnetic", "kind_of_order_is_decided_in_this_method": true, "net_moment_μB_per_formula_unit": 0.0, "dimensions_of_bonding": 3, "is_polar": false, "nearest_neighbours_Å": {"Nb–O": 1.9, "Mn–O": 2.08}, "neighbours": {"Mn1": "6 O (3 at 2.14 and 3 at 2.26 Å) [MnO₆ octahedron, angles 81 to 101°]", "Mn2": "6 O (3 at 2.08 and 3 at 2.34 Å) [MnO₆ octahedron, uneven bonds, angles 78 to 108°]", "Nb": "6 O (3 at 1.90 and 3 at 2.14 Å) [NbO₆ octahedron, uneven bonds, angles 74 to 103°]", "O1": "2 Mn at 2.08 Å and 2 Nb at 2.14 Å", "O2": "1 Nb at 1.90 Å and 3 Mn (1 at 2.14, 1 at 2.26 and 1 at 2.34 Å)"}, "shortest_distances_of_other_pairs_Å": {"Nb–Nb": 3.08, "Mn–Mn": 3.09, "Mn–Nb": 3.17}, "lowest_mixture_of_other_formulas": [{"formula": "MnNb2O6", "space_group": "Pbcn", "share_of_atoms": 0.6, "formation_energy_eV_per_atom": -2.861, "structure_is_from": "the Materials Project"}, {"formula": "MnO", "space_group": "Fm-3m", "share_of_atoms": 0.4, "formation_energy_eV_per_atom": -1.97, "structure_is_from": "the Materials Project"}], "energy_above_that_mixture_meV_per_atom": -29}, "measured": ["Measured at an unlisted temperature: a = 5.329 Å and c = 14.315 Å (Rohweder and Müller-Buschbaum, Journal of the Less Common Metals, 1988; COD 2002395). The relaxed volume is 0.3% smaller. In the measured cell, the relaxed fractional coordinates put every atom within 0.02 Å of its measured place.", "The measured magnetic order is antiferromagnetic, down to 3 K, by magnetometry, on a single crystal (Cao et al., 2017).", "The measured Néel temperature is 108.4 K, by magnetometry, on a single crystal (Cao et al., 2017).", "The measured direction of the moments is along c, down to 3 K, by magnetometry, on a single crystal (Cao et al., 2017).", "A real order can be non-collinear, or repeat over a longer distance than any of the few arrangements that are calculated.", "Measured: density 5.19 g/cm³ (298 K, X-ray density).", "Measured: volume 11.74 Å³/atom (diffraction).", "Measured: volume 11.77 Å³/atom (diffraction)."], "notes_on_the_results": {"notes": ["Through its 6 O, Mn1 shares a face with 1 Mn, edges with 3 Mn, and corners with 3 Mn (Mn–O–Mn 127°) and 6 Nb. Through its 6 O, Mn2 shares a face with 1 Mn, edges with 3 Nb, and corners with 6 Mn (Mn–O–Mn 111 to 127°) and 3 Nb. Through its 6 O, Nb shares a face with 1 Nb, edges with 3 Mn, and corners with 9 Mn.", "The relaxed crystal is itself among the listed phases, one from the Materials Project, and the Materials Project or the COD lists a sample in its space group.", "Occupations of the d shells' natural orbitals, out of 1 for each spin, with U = 1.7 eV on Mn: Mn1, majority 1.00 × 2, 0.99, 0.98 × 2 and minority 0.09 × 2, 0.03 × 3; Mn2, majority 0.99 × 5 and minority 0.09 × 2, 0.04 × 2, 0.03.", "The band gap is direct, at Γ."]}, "run_times": {"relaxation_and_ground_state": ["The learned potential PET-OMat, first guess at the structure, which DFT may not use (30 atoms): 15 s on 4 vCPUs (Intel Xeon).", "r²SCAN+U single point, 11 runs (30 atoms, 36 k-points, spin-polarised): from 10 s to 35 s (both of those: light settings) on 4 vCPUs, summing to 3.0 min.", "r²SCAN+U single point, 44 runs (spin-polarised): from 5 s (30 atoms, 36 k-points, light settings) to 27 s (60 atoms, 18 k-points, light settings) on 16 vCPUs, summing to 8.8 min.", "r²SCAN+U relaxation, 2 runs (30 atoms, 36 k-points, spin-polarised): 12 s (7 steps) and 17 s (6 steps) on 16 vCPUs (AMD EPYC).", "r²SCAN+U single point with band energies, 2 runs (30 atoms, 144 k-points, spin-polarised): 22 s (bands at 4 k-points) and 47 s (bands at 48 k-points) on 16 vCPUs (AMD EPYC).", "Together these used 3.0 vCPU-hours."]}}